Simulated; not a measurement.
{"formula": "Cu2As", "space_group": "P4/nmm", "property": "phonon-limited electrical resistivity", "method": {"name": "Harmonic phonons and their coupling to the electrons by linear response in r²SCAN, without spin–orbit coupling, and then the Boltzmann equation, whose result our own script scales to the converged plasma energy", "program": "dft", "known_error": "In our tests it gave 0.35 to 1.6 times the measured resistivities of 37 compounds, and typically 0.85 times."}, "notes": ["The mesh of phonons stands for a supercell 11 Å wide. The electrons' smearing of 0.4 eV, with which the phonons were calculated, can hide a weak charge-density wave. For the sums over the Fermi surface, the phonons and their coupling were interpolated onto a much denser mesh.", "The resistivity that is given without an axis is the inverse of the conductivity's mean over directions, the mean free path is a mean too, and the plasma energy a root mean square.", "In our tests on 20 superconductors, λ in r²SCAN was typically 1.5 times the value inferred from experiment."], "caution": "Some of these results are doubtful; see the notes after them.", "values": {"resistivity_300K_microohm_cm": 14, "resistivity_by_axis_300K_microohm_cm": {"a": 12, "c": 17}, "resistivity_rise_300K_percent_per_K": 0.35, "resistivity_77K_microohm_cm": 2.6, "resistivity_of_8nm_wire_along_best_of_three_axes_300K_microohm_cm": 22, "current_weighted_mean_free_path_300K_nm": 8.0, "drude_lifetime_300K_fs": 9.1, "electronic_thermal_conductivity_by_wiedemann_franz_300K_W_per_m_K": 54, "plasma_energy_eV": 6.3, "plasma_energy_by_axis_eV": {"a": 6.8, "c": 5.4}, "root_mean_square_fermi_speed_1e6_m_per_s": 0.82, "states_of_both_spins_at_fermi_level_per_eV_per_atom": 0.32, "electron_phonon_coupling_lambda": 0.42, "transport_electron_phonon_coupling": 0.46, "phonon_energy_below_which_half_of_the_transport_coupling_lies_meV": 12, "phonon_energy_below_which_half_of_the_resistivity_at_77K_lies_meV": 11}, "structure": {"origin_choice": 2, "cell": {"a": 3.785, "c": 5.855}, "sites": [["Cu", "2a", 0.75, 0.25, 0], ["Cu", "2c", 0.25, 0.25, 0.3007], ["As", "2c", 0.25, 0.25, 0.7145]], "relaxed_in": "r²SCAN", "starting_structure": "a measured one from the Crystallography Open Database"}, "ground_state": {"method": "r²SCAN", "program": "dft", "energy_above_hull_meV_per_atom": 16, "magnetic_order": "none"}, "notes_on_the_results": {"notes": ["In μΩ cm, the resistivity is 1207 times the transport coupling, λ_tr, over the square of the plasma energy in eV, times 0.97 for how fully 300 K excites the phonons, and times 0.99 for the rest: the current favours the states that scatter least, and the bands change within kT of the Fermi level. The rise with temperature and the value at 77 K are by Ziman's formula, which at 77 K lay 10 to 80% above the full Boltzmann equation in our tests.", "The wire is a square one along a, the best of three directions at right angles, whose walls scatter every electron diffusely. Wires in other directions may differ: in our two tests on cubic metals, they gave up to 7% more in NiAl, and about twice as much in ReO₃.", "The mean free path isn't scaled to the converged plasma energy, and its convergence with the mesh for the Fermi surface wasn't checked. With an eighth of the points on the mesh for the Fermi surface, the resistivity comes out 1% lower, and the wire's differs by 1%. The full mesh's density of states is within 3% of the converged one. The phonons' own mesh wasn't refined. At q = (0.5, 0, 0), q = (0.5, 0, 0.5), q = (0.5, 0.5, 0) and q = (0.5, 0.5, 0.5) in the reciprocal axes of the cell that is given, where a distortion would double the primitive cell, the phonons are merely interpolated, so an instability there could be missed."]}, "run_times": {"this_property": ["r²SCAN single point, 2 runs (6 atoms): 6 s (100 k-points) and 13 s (972 k-points) on 4 vCPUs.", "r²SCAN relaxation (6 atoms, 490 k-points, 4 steps): 12 s on 4 vCPUs (AMD EPYC).", "r²SCAN DFPT electron–phonon coupling with its ground state, Boltzmann resistivity and Eliashberg equations (6 atoms, 486 k-points, 18-point q-mesh, 9,216-point fine k- and q-mesh): 13 min on 60 vCPUs (Intel Xeon).", "Together these used 13 vCPU-hours."]}}